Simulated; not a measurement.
{"step": "In–O + H₂O → In–OH + H–O", "site": "one of the stack's own In–O bonds", "place": "2.0 Å into the amorphous InGaZn₄O₇ from interface 2, amorphous InGaZn₄O₇ over amorphous Al₂O₃", "stack": "amorphous Al₂O₃ on amorphous InGaZn₄O₇", "series": ["the reactions of one bond (at In19–O212, one of the stack's own In–O bonds) in a stack of amorphous Al₂O₃ on amorphous InGaZn₄O₇, by the reagent", "the step X–Y + H₂O → X–OH + H–Y (X and Y are the bond's own atoms), at the bonds of one interface in a stack of amorphous Al₂O₃ on amorphous InGaZn₄O₇, at interface 2, amorphous InGaZn₄O₇ over amorphous Al₂O₃"], "model": "The clean cell has 273 atoms and is 11.0 × 11.0 Å in the plane. It repeats 14 Å of amorphous InGaZn₄O₇ and 11 Å of amorphous Al₂O₃, with no vacuum. The periodic stack has 14 Å of amorphous InGaZn₄O₇ and 11 Å of amorphous Al₂O₃, with two abrupt interfaces and no hydrogen. Both glasses were melted and quenched together, with walls to keep their cations from mixing, on the learned potential NEP89, and then annealed on the learned potential PET-MAD, while a restraint kept the layers from polarising along the normal. This one was chosen from 10 that r²SCAN relaxed, by their energies, gaps, built-in fields and odd coordinations. r²SCAN aged it by keeping whichever of 490 local disturbances lowered it, and relaxed its atoms and its period at a fixed area. The disorder of so small a cell leaves a built-in field of about 0.6 V/nm in the amorphous Al₂O₃, in r²SCAN. It is one model of many possible local structures.", "method": "Plane-wave PAW DFT in our DFT code, with waves that fade out about a cutoff of 510 eV and end at 561, the one k-point (¼, ¼, ¼) and 0.01 eV of Gaussian smearing. A model of springs sketched routes for this step, with its possible partners and the sides from which they meet. A learned potential followed those, and proposed 2 routes. The meta-GGA r²SCAN took a single point at each one's top, and relaxed the ends of each, with all atoms free in a fixed lattice. It ran a climbing-image nudged elastic band of five inner images on 1 of them. The screened hybrid HSE06 then relaxed that route's ends and band again. The values in the double range-separated hybrid HISS are single points on HSE06's structures. The values in r²SCAN+rVV10 and the GGA RPBE are single points on r²SCAN's structures. The periodic images of each stage's fitted dipole are removed by this study's own model of layered dielectrics. Every functional's start, top and end were solved with a search for lower electronic states. This is one step at one site of one model, and another mechanism can be lower. The energies have no vibrations, tunnelling or temperature.", "known_errors": "Against 10 measured activation energies of H₂'s reaction with dangling bonds and of the H's loss, with zero-point terms, HSE06 was 0.35 eV off on average (16% of their size). That missed our marks, but beat predicting no change between like cases. The others' mean misses were: HISS 0.36 eV (17%), r²SCAN 0.39 eV (18%). At the Si and Ge of a channel, its barriers counted from H₂ in the gas were on average 0.33 eV too low (21%), and its energies to free an H atom 0.48 eV too high (18%). Some of the measured barriers count from H₂ dissolved in the oxide, which could move that first error by 0.1 eV (6%) either way. Those are all in Si, SiGe, SiC or SiO₂, and no other material's, passivant's or step's energy was checked. In 162 cases drawn at random, a wider search from another seed found a top over 0.1 eV lower in r²SCAN for 11, by up to 1.05 eV (65% of its barrier). In 124 cases, VASP's r²SCAN barrier on the same structures differed by 0.01 eV on average (0.9%).", "notes": ["In HSE06 the path passes a well of at least 0.28 eV, so it is more than one step, and only one of its tops was climbed.", "In r²SCAN the path passes a well of at least 0.38 eV, so it is more than one step, and only one of its tops was climbed.", "The two paths differ in whether Ga11–O108 changes, so some of the functionals' spread may come from that."], "conventions": "The reaction energy is the end's less the start's. Each is this route's own local minimum, with the reactants or the products side by side, and their lowest form can lie well under it. Atoms keep their numbers in the clean stack, but for added ones and the site's own H, which follow those, and z runs across the layers. Each near atom is given in one periodic image, so a bond may cross the cell's edge. An IAO charge is an atom's charge in our DFT code's intrinsic atomic orbitals.", "bonds_in_HSE06": {"broken": ["Ga11–O108", "In19–O212", "Zn25–O274", "Al191–O214", "O274–H276"], "formed": ["Ga7–O274", "In16–O274", "In19–O274", "O130–Al145", "Al175–O214", "O212–H276"]}, "barrier_eV": {"HSE06": 0.54, "HISS": 0.52, "r²SCAN": 0.65, "r²SCAN+rVV10": 0.69, "RPBE": 0.99}, "reverse_barrier_eV": {"HSE06": 0.52, "HISS": 0.67, "r²SCAN": 0.49, "r²SCAN+rVV10": 0.49, "RPBE": 0.54}, "reaction_energy_eV": {"HSE06": 0.02, "HISS": -0.15, "r²SCAN": 0.17, "r²SCAN+rVV10": 0.2, "RPBE": 0.45}, "eV over the neutral site alone and H₂O in the gas": {"start": {"HSE06": 0.45, "HISS": 0.36, "r²SCAN": 0.14, "r²SCAN+rVV10": -0.13, "RPBE": 1.16}, "top": {"HSE06": 0.99, "HISS": 0.88, "r²SCAN": 0.8, "r²SCAN+rVV10": 0.55, "RPBE": 2.15}, "end": {"HSE06": 0.47, "HISS": 0.21, "r²SCAN": 0.31, "r²SCAN+rVV10": 0.06, "RPBE": 1.61}}, "agreement_of_the_functionals": {"spread_of_the_barrier": "0.47 eV, or 87% of HSE06's barrier", "all_give_the_reaction_energy_one_sign": false}, "paths": {"HSE06": {"distance_along_it_angstrom": [0.0, 1.94, 3.89, 5.38, 6.75, 8.46, 10.05], "uncorrected_energy_eV": [0.0, 0.39, 0.54, 0.08, 0.33, 0.36, 0.02], "lengths_angstrom": {"Ga7–O274": [3.06, 3.01, 2.96, 2.88, 2.68, 2.26, 2.15], "Ga11–O108": [2.12, 2.11, 2.12, 2.23, 2.61, 2.57, 2.61], "In16–O274": [3.37, 3.0, 2.15, 2.22, 2.22, 2.19, 2.27], "In19–O212": [2.39, 2.45, 3.27, 3.76, 3.73, 3.77, 3.9], "In19–O274": [3.94, 3.74, 3.08, 2.16, 2.11, 2.11, 2.12], "Zn25–O274": [2.05, 2.02, 2.62, 3.6, 3.76, 3.74, 3.72], "O130–Al145": [2.8, 2.89, 2.19, 2.02, 2.04, 2.04, 1.98], "Al175–O214": [2.76, 2.83, 2.32, 2.07, 2.01, 1.98, 1.96], "Al191–O214": [2.05, 2.02, 2.13, 2.2, 2.34, 2.44, 2.47], "O212–H276": [1.53, 1.45, 1.03, 1.01, 1.0, 0.96, 0.98], "O274–H276": [1.0, 1.01, 1.41, 1.44, 1.47, 2.48, 3.41]}}, "r²SCAN": {"distance_along_it_angstrom": [0.0, 1.79, 3.72, 5.51, 7.39, 8.62, 10.02], "uncorrected_energy_eV": [0.0, 0.37, 0.59, 0.21, 0.65, 0.47, 0.18], "lengths_angstrom": {"Ga7–O274": [3.07, 3.01, 2.99, 2.88, 2.51, 2.21, 2.14], "In16–O274": [3.37, 3.21, 2.18, 2.25, 2.2, 2.21, 2.28], "In19–O212": [2.36, 2.39, 3.1, 3.78, 3.75, 3.74, 3.83], "In19–O274": [3.92, 3.81, 3.11, 2.16, 2.11, 2.14, 2.13], "Zn25–O274": [2.05, 2.02, 2.58, 3.59, 3.73, 3.66, 3.65], "O130–Al145": [2.83, 2.94, 2.35, 2.01, 2.06, 2.04, 1.99], "Al175–O214": [2.78, 2.85, 2.54, 2.08, 1.99, 1.98, 1.96], "Al191–O214": [2.05, 2.02, 2.07, 2.19, 2.4, 2.44, 2.48], "O212–H276": [1.53, 1.46, 1.09, 1.03, 0.97, 0.96, 0.98], "O274–H276": [1.01, 1.02, 1.31, 1.42, 1.73, 2.68, 3.41]}}}, "hydrogen's_vibrations_in_r²SCAN": {"moving_atoms_with_all_others_held": ["H276"], "harmonic_modes_per_cm": {"start": [1060, 1349, 2713], "top": [270, 1257, 3449], "end": [744, 1252, 3287]}, "note": "The top's unstable mode needs atoms that are held here, so it isn't among these, and the top's zero-point term keeps a mode too many.", "zero_point_energy_to_add_eV": {"barrier": {"H": -0.009, "D": -0.006}, "reverse_barrier": {"H": -0.019, "D": -0.013}, "reaction_energy": {"H": 0.01, "D": 0.007}}}, "rates": {"about": "Estimates as (kT/h) exp(−barrier/kT), with any zero-point term above, and with no entropy or tunnelling. They are for atoms that already lie as at that end, so the supply of a reactant isn't in them. A barrier under 0.15 eV has none, nor has a path with no top between its ends, or an end that is held or that lies over a dip. The isotope ratio is from the harmonic partition functions of the modes above. An error of 0.1 eV is a factor of 18 at 125 °C, and of 6 at 400 °C.", "forward at 125 °C": {"log10_per_second": {"HSE06": 6.2, "HISS": 6.5, "r²SCAN": 4.8, "r²SCAN+rVV10": 4.3, "RPBE": 0.5}, "spread_in_decades": 6.0, "rate_over_that_with_D_for_every_moving_H": 0.9}, "forward at 400 °C": {"log10_per_second": {"HSE06": 9.2, "HISS": 9.3, "r²SCAN": 8.3, "r²SCAN+rVV10": 8.0, "RPBE": 5.8}, "spread_in_decades": 3.5, "rate_over_that_with_D_for_every_moving_H": 0.9}, "reverse at 125 °C": {"log10_per_second": {"HSE06": 6.6, "HISS": 4.7, "r²SCAN": 7.0, "r²SCAN+rVV10": 7.0, "RPBE": 6.3}, "spread_in_decades": 2.3, "rate_over_that_with_D_for_every_moving_H": 1.0}, "reverse at 400 °C": {"log10_per_second": {"HSE06": 9.4, "HISS": 8.3, "r²SCAN": 9.6, "r²SCAN+rVV10": 9.6, "RPBE": 9.2}, "spread_in_decades": 1.3, "rate_over_that_with_D_for_every_moving_H": 1.0}}, "electrons_in_HSE06": {"gap of amorphous InGaZn₄O₇, eV": 2.47, "start": {"iao_charges": {"O274": -0.83, "H275": 0.36, "H276": 0.36, "In19": 1.16, "O212": -0.85}}, "top": {"iao_charges": {"O274": -0.88, "H275": 0.33, "H276": 0.36, "In19": 1.17, "O212": -0.8}}, "end": {"iao_charges": {"O274": -0.75, "H275": 0.36, "H276": 0.36, "In19": 1.17, "O212": -0.78}}}, "ends_in_HSE06": {"start": [{"atom": "O274", "bonds_angstrom": {"H275": 0.99, "H276": 1.004, "Zn25": 2.049}, "bond_angles_degrees": [108.0, 108.5, 118.9]}, {"atom": "H275", "bonds_angstrom": {"O274": 0.99}}, {"atom": "H276", "bonds_angstrom": {"O274": 1.004}}, {"atom": "In19", "bonds_angstrom": {"O97": 2.138, "O69": 2.159, "O120": 2.16, "O271": 2.187, "O113": 2.241, "O212": 2.394}}, {"atom": "O212", "bonds_angstrom": {"Al175": 1.804, "Ga7": 1.896, "In19": 2.394}, "bond_angles_degrees": [115.9, 119.6, 122.0]}], "end": [{"atom": "O274", "bonds_angstrom": {"H275": 0.963, "In19": 2.121, "Ga7": 2.148, "In16": 2.271}, "bond_angles_degrees": [91.4, 93.3, 99.0, 119.4, 122.8, 129.7]}, {"atom": "H275", "bonds_angstrom": {"O274": 0.963}}, {"atom": "H276", "bonds_angstrom": {"O212": 0.977}}, {"atom": "In19", "bonds_angstrom": {"O120": 2.101, "O274": 2.121, "O97": 2.153, "O271": 2.179, "O69": 2.18, "O113": 2.275}}, {"atom": "O212", "bonds_angstrom": {"H276": 0.977, "Ga7": 1.882, "Al175": 1.884}, "bond_angles_degrees": [102.1, 105.3, 151.8]}]}, "near_atoms_in_HSE06_angstrom": {"start": {"H276": [-0.45, 0.38, 0.02], "O212": [0.73, -0.59, -0.03], "O274": [-1.31, 0.89, 0.04], "H275": [-1.7, 0.86, -0.87], "Ga7": [-0.06, -1.54, 1.41], "Al175": [0.44, -1.06, -1.75], "O242": [-0.15, 0.38, -2.47], "O83": [-0.88, -0.16, 2.36], "Zn58": [0.46, 2.1, -1.78], "In19": [2.6, 0.79, 0.52], "Zn25": [-2.75, 0.35, 1.39], "In16": [0.31, 1.41, 2.95], "O113": [2.37, 1.48, -1.6], "Zn29": [-2.72, -1.17, -1.66], "O130": [-1.02, -2.05, -1.89], "O95": [-0.1, 3.32, -0.4], "O72": [1.33, -2.46, 2.13], "O271": [2.48, 0.12, 2.6], "O68": [1.88, -1.99, -2.2], "O97": [1.7, 2.43, 1.54], "O80": [-1.45, -2.78, 1.3], "O205": [-2.76, 0.8, -2.12], "O124": [-3.74, -0.91, 0.04], "O69": [3.69, -1.07, 0.33], "Zn50": [-1.75, 3.18, 0.75], "O67": [-3.48, 2.19, 0.36], "Al170": [-1.52, 0.89, -3.49], "Al189": [-3.57, 2.24, -1.43], "O214": [0.77, -1.23, -4.48], "O141": [0.02, -4.5, -1.0], "Al187": [-1.05, -3.81, -2.31], "Zn37": [-0.77, -4.55, 0.86], "O120": [4.62, 1.53, 0.28], "Al145": [-0.83, -2.06, -4.68], "Al191": [1.9, -2.84, -3.91], "Zn26": [1.9, -4.77, -1.41], "O108": [-4.16, 3.87, 3.21], "Ga11": [5.0, 4.42, 4.11]}, "top, those over 0.1 Å from the start": {"H276": [0.0, 0.0, 0.0], "O212": [0.24, -0.98, -0.21], "O274": [-0.3, 1.18, 0.7], "H275": [-0.04, 2.02, 0.26], "Ga7": [-0.27, -1.67, 1.48], "Al175": [0.37, -1.14, -2.04], "O83": [-1.12, -0.32, 2.51], "In19": [2.76, 0.96, 0.54], "In16": [0.33, 1.38, 2.74], "Zn29": [-2.62, -1.07, -1.66], "O130": [-1.11, -2.09, -2.37], "O95": [-0.02, 3.38, -0.44], "O72": [1.24, -2.41, 2.13], "O271": [2.36, 0.18, 2.53], "O97": [1.92, 2.6, 1.51], "O80": [-1.58, -2.93, 1.35], "O205": [-2.84, 0.76, -2.2], "O124": [-3.64, -0.89, 0.05], "O69": [3.6, -1.0, 0.31], "Zn50": [-1.76, 3.27, 0.83], "O67": [-3.28, 2.07, 0.36], "Al189": [-3.49, 2.19, -1.42], "O214": [0.72, -1.22, -4.33], "Al187": [-1.08, -3.89, -2.41], "O120": [4.78, 1.51, 0.29], "Al145": [-0.9, -2.07, -4.56]}, "end, those over 0.1 Å from the start": {"H276": [0.19, -2.7, -0.61], "O212": [0.22, -1.73, -0.52], "O274": [0.77, 0.43, 0.61], "H275": [0.21, 0.61, -0.15], "Ga7": [-0.15, -1.38, 1.3], "Al175": [0.4, -1.17, -2.31], "O242": [-0.27, 0.41, -2.21], "O83": [-1.11, -0.05, 2.22], "In19": [2.82, 0.97, 0.55], "Zn25": [-2.86, 0.35, 1.42], "In16": [0.44, 1.43, 2.63], "O113": [2.46, 1.55, -1.62], "Zn29": [-2.61, -1.08, -1.7], "O130": [-1.16, -2.09, -2.58], "O72": [1.25, -2.2, 2.13], "O271": [2.65, 0.26, 2.6], "O68": [1.96, -2.03, -2.36], "O97": [1.96, 2.66, 1.58], "O205": [-2.84, 0.77, -2.21], "O124": [-3.65, -0.91, -0.01], "Zn50": [-1.74, 3.27, 0.83], "O67": [-3.21, 2.06, 0.36], "Al189": [-3.48, 2.18, -1.4], "O214": [0.58, -1.07, -4.25], "O141": [0.02, -4.36, -1.03], "Al187": [-1.06, -3.9, -2.46], "O120": [4.83, 1.51, 0.3], "Al145": [-0.96, -2.02, -4.56], "Al191": [2.03, -3.05, -3.91], "O108": [-3.93, 3.84, 3.09], "Ga11": [4.85, 4.56, 4.25]}}, "run_times": ["r²SCAN relaxation in our DFT code (273 atoms): 41 s on 16 vCPUs (AMD EPYC).", "r²SCAN single point with a search for lower states in our DFT code, 4 runs (273 to 276 atoms): 152 to 322 s each on 16 vCPUs (AMD EPYC, Intel Xeon).", "sketches of the reaction's routes from a model of springs: 5 s on 2 vCPUs (AMD EPYC).", "searches for saddles and their ends with a learned potential, and not DFT (276 atoms): 51 s on one shared H100.", "r²SCAN single point in our DFT code, 2 runs (276 atoms): 75 to 92 s each on 16 vCPUs (Intel Xeon).", "r²SCAN relaxation of a reaction's end in our DFT code, 4 runs (276 atoms): 90 to 261 s each on 16 vCPUs (AMD EPYC, Intel Xeon).", "r²SCAN elastic band in our DFT code (276 atoms): 1,181 s on 16 vCPUs (AMD EPYC).", "HSE06 relaxation in our DFT code (273 atoms): 400 s on 16 vCPUs (AMD EPYC).", "HSE06 single point with a search for lower states in our DFT code (273 atoms): 607 s on 32 vCPUs (AMD EPYC).", "HSE06 relaxation of a reaction's end in our DFT code, 2 runs (276 atoms): 17 to 26 s each on one H200.", "HSE06 elastic band in our DFT code (276 atoms): 102 s on one H200.", "HSE06 single point with a search for lower states in our DFT code, 3 runs (276 atoms): 35 to 36 s each on one H200.", "HISS single point with a search for lower states in our DFT code, 3 runs (276 atoms): 51 to 74 s each on one H200.", "HISS single point with a search for lower states in our DFT code (273 atoms): 625 s on 32 vCPUs (AMD EPYC).", "RPBE single point with a search for lower states in our DFT code, 4 runs (273 to 276 atoms): 113 to 170 s each on 16 vCPUs (AMD EPYC, Intel Xeon).", "r²SCAN+rVV10 single point with a search for lower states in our DFT code, 4 runs (273 to 276 atoms): 141 to 211 s each on 16 vCPUs (AMD EPYC, Intel Xeon).", "r²SCAN displacements of hydrogen in our DFT code, 3 runs (276 atoms): 160 to 221 s each on 16 vCPUs (AMD EPYC, Intel Xeon)."]}